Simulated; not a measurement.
{"formula": "Li5URh6", "space_group": "Cmmm", "property": "electric field gradients and quadrupole couplings", "method": {"name": "r²SCAN", "program": "dft", "known_error": "In our tests on 74 crystals, 83 quadrupole couplings of various elements lay typically 10% from the measured ones, and within 25% four times in five, though small ones can be far off."}, "notes": ["The gradients are for atoms at rest. Vzz is the tensor's principal value of largest size. A coupling is the size of eQVzz/h, for the isotope's tabulated quadrupole moment Q (Stone, IAEA, INDC(NDS)-0833, 2021). A site's number counts its element's sites in the structure's order.", "Spin–orbit coupling is left out, which can move the gradients at and beside U. In our tests it moved some heavy elements' by next to nothing, and Bi's in Bi₂Se₃ by over half.", "The remaining notes are on the crystal's structure and ground state.", "DFT can miss strong correlation in the 5f bands of uranium, so the real states at the Fermi level may be quite different."], "caution": "Some of these results are doubtful; see the notes after them.", "values": {"sites": {"Li1": {"Vzz_1e21_V_per_m2": 0.11, "asymmetry": 0.82, "Vzz_axis": "along c", "isotope": "7Li", "quadrupole_coupling_size_MHz": 0.106, "highest_NQR_line_MHz": 0.059}, "Li2": {"Vzz_1e21_V_per_m2": 0.03}, "Li3": {"Vzz_1e21_V_per_m2": -0.04, "asymmetry": 0.75, "Vzz_axis": "along c", "isotope": "7Li", "quadrupole_coupling_size_MHz": 0.042, "highest_NQR_line_MHz": 0.023}, "U": {"Vzz_1e21_V_per_m2": null}, "Rh1": {"Vzz_1e21_V_per_m2": -8.59, "asymmetry": 0.93}, "Rh2": {"Vzz_1e21_V_per_m2": 13.4, "asymmetry": 0.06}}}, "structure": {"cell": {"a": 4.293, "b": 12.426, "c": 5.995}, "sites": [["Li", "2a", 0, 0, 0], ["Li", "4i", 0, 0.3308, 0], ["Li", "4j", 0, 0.3258, 0.5], ["U", "2d", 0, 0, 0.5], ["Rh", "4l", 0, 0.5, 0.2408], ["Rh", "8n", 0, 0.1631, 0.2505]], "relaxed_in": "r²SCAN", "starting_structure": "a calculated one from the Alexandria database"}, "ground_state": {"method": "r²SCAN", "program": "dft", "energy_above_hull_meV_per_atom": 14, "magnetic_order": "none"}, "notes_on_the_results": {"notes": ["In 10²¹ V/m², Vzz comes out as +17.9 (asymmetry 0.98) at U. That isn't given as a value, since the f shell may be partly filled, and this calculation can't be relied on for which of its orbitals are filled.", "At Rh1 and Rh2, a coarser mesh of k-points may change the gradient by up to a quarter, or by 0.04 × 10²¹ V/m² where it is small.", "At Li2 the asymmetry comes out as 0.68, with Vzz along b, and 7Li's coupling and highest NQR line as 0.033 and 0.018 MHz. Only Vzz is given as a value, and it shows only that the gradient is near zero, since in a metal so small a one may be mostly the k-mesh's noise.", "Where the asymmetry is near 1, Vzz's sign and axis say little."]}, "run_times": {"this_property": ["r²SCAN single point with electric field gradients (12 atoms, 1,200 k-points): 12 s on 16 vCPUs (AMD EPYC).", "r²SCAN single point with electric field gradients (12 atoms, 560 k-points): 25 s on 4 vCPUs (AMD EPYC).", "Together these used 4.9 vCPU-minutes."]}}